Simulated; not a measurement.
{"material": "amorphous As₄₅Te₂₉Se₂₆", "nominal_atomic_percent": {"As": 45.0, "Se": 26.0, "Te": 29.0}, "how_its_cells_were_made": "A learned potential (a NEP) cooled 6 melts of about 99 atoms (starting temperature 1200 K) at 0.7 K/ps, under 0.3 GPa, and another, PET-MAD, annealed them. VASP, in r²SCAN+rVV10 without spin, then relaxed each glass's atoms and volume at 0 K. The melts were cooled under a load, which was chosen to bring six trial glasses near their measured densities. So fast a quench leaves more disorder than a real glass has, and the composition may really crystallise or unmix.", "cell": "Number 6 of 6. One cell's values scatter about the glass's.", "atoms_in_the_cell": {"As": 44, "Se": 26, "Te": 29}, "structure": {"method": "A learned potential's quench, last relaxed in r²SCAN+rVV10 by our DFT code.", "cubic_cell_side_angstrom": 14.478, "positions_angstrom": {"As": [[9.81, 11.54, 7.49], [11.99, 6.48, 12.54], [7.28, 11.43, 8.03], [9.29, 9.2, 1.21], [7.07, 2.09, 12.26], [10.81, 3.17, 11.48], [3.55, 12.74, 7.21], [4.9, 2.78, 4.47], [11.48, 12.74, 3.54], [1.35, 13.48, 9.07], [2.87, 7.17, 2.07], [4.4, 9.08, 8.18], [5.63, 14.04, 13.55], [1.79, 8.28, 13.09], [6.16, 3.06, 7.35], [13.82, 5.5, 9.45], [11.11, 10.3, 4.06], [0.14, 0.99, 12.68], [6.61, 0.55, 1.17], [8.68, 7.88, 8.47], [1.86, 0.51, 4.84], [1.72, 11.18, 6.29], [14.08, 12.52, 10.65], [13.04, 0.95, 0.12], [2.21, 3.69, 6.34], [0.45, 9.4, 3.22], [2.7, 5.57, 7.9], [14.35, 9.87, 12.94], [4.66, 10.58, 12.85], [0.78, 6.9, 3.36], [13.56, 6.14, 7.0], [13.35, 8.96, 10.76], [9.49, 14.36, 9.96], [1.45, 2.43, 9.74], [0.69, 6.14, 13.71], [7.43, 9.43, 11.62], [6.45, 11.74, 11.41], [9.56, 2.23, 6.66], [2.45, 0.38, 10.84], [0.7, 0.43, 1.29], [9.61, 7.21, 12.7], [11.59, 0.63, 8.85], [2.56, 5.25, 0.55], [4.78, 0.74, 10.1]], "Se": [[7.74, 1.47, 8.17], [0.45, 1.74, 3.3], [6.4, 9.16, 13.78], [2.5, 9.17, 0.75], [14.04, 10.61, 9.17], [2.55, 10.39, 4.17], [10.44, 12.11, 9.78], [7.37, 2.59, 0.13], [7.65, 12.75, 13.22], [3.14, 4.42, 4.21], [11.56, 6.0, 10.19], [4.29, 12.32, 0.07], [0.4, 0.97, 8.09], [0.61, 7.34, 10.34], [11.61, 9.3, 1.96], [10.68, 0.09, 6.66], [14.31, 3.93, 6.28], [10.51, 9.21, 7.67], [1.28, 11.66, 12.15], [9.34, 6.86, 0.58], [4.26, 1.75, 7.97], [6.98, 9.19, 7.18], [11.14, 2.96, 8.45], [1.79, 1.96, 14.11], [14.17, 2.94, 11.33], [3.99, 11.31, 9.1]], "Te": [[5.68, 7.89, 2.88], [12.51, 12.83, 14.23], [0.09, 13.07, 5.43], [4.95, 6.2, 6.76], [6.28, 5.23, 9.02], [8.32, 4.26, 11.52], [1.31, 7.42, 6.7], [10.28, 0.72, 12.39], [8.09, 0.91, 4.23], [13.31, 9.58, 5.34], [4.56, 5.87, 13.49], [4.64, 2.92, 11.64], [7.09, 4.12, 4.0], [4.28, 1.56, 2.08], [9.9, 12.7, 1.47], [11.62, 3.57, 4.32], [8.26, 8.74, 3.64], [10.19, 5.99, 4.27], [8.22, 12.55, 3.78], [10.03, 9.78, 12.4], [13.64, 6.49, 1.29], [8.66, 5.81, 6.73], [13.78, 12.42, 2.24], [6.06, 5.45, 1.56], [10.24, 1.85, 2.68], [11.67, 4.14, 13.78], [4.62, 8.11, 10.46], [5.9, 12.32, 5.94], [3.4, 13.55, 3.19]]}}, "density": {"method": "The volume that VASP's r²SCAN+rVV10 gave after the learned potential's quench.", "known_error": "It was about 4% under the measured density in 32 chalcogenide glasses and films.", "g_per_cm3": 4.95}, "thermal_conductivity": {"method": "Calculated by the harmonic theory of Allen and Feldman, in r²SCAN+rVV10 without spin, by our plane-wave PAW DFT code. That relaxed the cell's atoms again at its volume, to 0.003 eV/Å, and found its force constants by perturbation theory, at 300 eV and Γ. They were interpolated to 4×4×4 wavevectors, with the long-ranged forces of the Born charges. A mode's diffusivity sums its couplings to the others by the heat flux, and we gave that sum's delta function a Gaussian's standard deviation of 0.35 meV, which is four spacings of the lower half of the modes. The modes have Bose–Einstein statistics, and the structure is frozen at every temperature. Anharmonicity, the long free paths of sound waves, any electrons' heat and a film's interfaces are left out.", "known_error": "It usually reads low, and it failed its check on changes. For about 35 chalcogenide glasses and films at room temperature, it gave a median of about 0.75 of the measured value, and 0.6 to 1.15 for eight in ten. Most bulk selenides read about 0.7, as did Ge₂Sb₂Te₅, the best-measured film, while one laboratory's films and two Te-rich glasses mostly read high. It followed the changes among bulk Ge–Ga–Se glasses, but among like tellurides it did worse than assuming none. Other temperatures are unchecked, and many such glasses soften or crystallise below 600 K.", "at_300_k_w_per_m_k": 0.136, "along_x_y_and_z_at_300_k_w_per_m_k": [0.139, 0.136, 0.134], "by_temperature_w_per_m_k": {"100 K": 0.127, "150 K": 0.132, "200 K": 0.135, "250 K": 0.136, "300 K": 0.136, "400 K": 0.137, "500 K": 0.137, "600 K": 0.137}}, "dielectric_response": {"method": "Perturbation theory in r²SCAN+rVV10 by our DFT code, on one shifted k-point, with the ions' part from the harmonic modes at Γ. One soft mode can dominate that part in a cell.", "known_error": "These weren't checked against measurements, and defect levels in a quenched cell's gap can inflate them. In 99 chalcogenide cells the electronic constant was a median 6% above that of a method in VASP, and the static one 9%. In this cell, the program warned that the k-points may be too few for this response.", "electronic_dielectric_constant": 13.1, "static_dielectric_constant": 21.6, "mean_born_charges_e": {"As": 1.11, "Se": -1.28, "Te": -0.54}}, "run_times": ["r²SCAN+rVV10 relaxation, perturbation theory with a field and Allen–Feldman sums in our DFT code (99 atoms): 1,427 s on 16 vCPUs (AMD EPYC)."]}